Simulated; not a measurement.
{"formula": "BaNi2As2", "space_group": "C2/c", "property": "optical response and colour of a metal", "method": {"name": "r²SCAN", "program": "dft", "known_error": "In our tests on 21 metals, its reflectance near 633 nm missed the measured one by 4 percentage points in the median, but by 19 to 28 in copper, TiN and AuAl₂, and in an earlier test by 38 in VN."}, "notes": ["The spectrum is that of independent particles, without local fields or spin–orbit coupling. The free electrons' damping isn't calculated, but taken as 0.1 eV. The transitions between bands are smeared by 0.1 eV, and their lifetimes, which would smooth peaks and dips, are left out.", "A reflectance is a flat surface's at normal incidence, and the colour is that of its mirror reflection in daylight. They and ε are means over polarisations. The film is free-standing and has that mean ε, and the sunlight is AM1.5G. The sphere is far smaller than the wavelength, and a value for a range is a mean over photon energy.", "The lowest plasmon is taken as the first energy at which ε₁ rises through zero with an ε₂ under 2, or under 5 if that zero is sharp. The strongest peak of energy loss can lie far higher. Over 8 eV ε₁ often grazes zero, so the plasmon can be many eV wide, and another zero could have counted. Its energy hasn't been tested against measurement."], "caution": "The crystal's structure or ground state is in some doubt; see the notes after the results.", "structure": {"cell": {"a": 10.782, "b": 6.541, "c": 7.786, "beta": 133.39}, "sites": [["Ba", "4e", 0, 0.124, 0.25], ["Ni", "8f", 0.107, 0.391, 0.9914], ["As", "8f", 0.1853, 0.3696, 0.7736]], "relaxed_in": "r²SCAN", "starting_structure": "a calculated one from the Alexandria database"}, "values": {"unscreened_plasma_energy_of_free_electrons_eV": 2.84, "least_unscreened_plasma_energy_over_polarisations_eV": 2.52, "polarisation_of_plasmon_and_onset": "in the direction in which the crystal conducts best", "lowest_plasmon_eV": 13.22, "interband_onset_eV": null, "reflectance_percent": {"450 nm": 33, "550 nm": 41, "633 nm": 50, "650 nm": 51}, "permittivity_at_633_nm": {"ε1": -2.7, "ε2": 9.8}, "interband_ε2": {"0.5 eV": 60, "0.75 eV": 36, "1 eV": 27, "1.25 eV": 20, "1.5 eV": 15, "2 eV": 9.4, "3 eV": 6.7, "5 eV": 6.5}, "plasmonic_quality_−ε1/ε2_at_633_nm": 0.28, "colour_CIELAB": {"L*": 71, "a*": 6, "b*": 12, "C*": 14}, "sunlight_absorbed_by_an_opaque_piece_percent": 47, "daylight_through_a_10_nm_film_percent": 48, "width_of_hyperbolic_range_eV": 0.0, "absorption_of_a_small_sphere_in_water_um2_per_um3": {"400 to 700 nm": 26, "700 to 1350 nm": 8.2}, "mean_interband_ε2_from_800_to_2500_nm": 29}, "measured": ["Measured on BaNi2As2 (I4/mmm): plasma energy 4.33 eV (roughly, in the basal plane, from the sum rule up to 7,500 cm⁻¹, at 300 K, by optical reflectance, on a single crystal).", "Measured on BaNi2As2 (I4/mmm): plasma energy 4.67 eV (single crystal, in the basal plane, 300 K, reflectance)."], "ground_state": {"method": "r²SCAN", "program": "dft", "energy_above_hull_meV_per_atom": 15, "magnetic_order": "none"}, "notes_on_the_results": {"notes": ["The free electrons' plasma energy is 2.84 eV (3.4 nearly perpendicular to the ab plane, 2.6 along b and 2.5 at 8° from a). The plasmon is given for light polarised in the direction in which the crystal conducts best. That polarisation's ε₁ first rises through zero at 2.37 eV, but with an ε₂ of 8.3 that is too damped to count as a plasmon. The lowest zero that is sharp, or has little loss, is the plasmon at 13.22 eV.", "For light polarised in the direction in which the crystal conducts best, the ε₂ of the transitions between bands is already over 1 at 0.3 eV, the lowest energy that is looked at, so no onset is given. A clear window, in which it stays under 1 just above the plasmon, is looked for only where the plasmon lies under 5 eV.", "At 633 nm, depending on the polarisation, the reflectance runs from 44 to 53%, a contrast of 9 points.", "Between 0.5 and 5 eV, a small sphere of it in water absorbs with its most prominent peak at 2.32 eV, where its cross-section for each volume is 31 μm² per μm³ and ε is −0.52 + 5.2i for the polarisation that absorbs most. By 5 eV that cross-section has risen further, to 55. The sphere's plasmon needs ε₁ near −3.5 and a small ε₂.", "From 6.24 eV to 7.53 eV, ε₁ is negative for one polarisation and positive for another, and that is the widest of several such stretches. But to count as hyperbolic it has to be larger in size than ε₂ in both, and no such range is 0.05 eV wide. Within that stretch it comes nearest at 6.92 eV, where ε is −0.63 + 6.3i at 25° from c and 0.63 + 6.1i at 18° from a.", "The remaining notes are on the crystal's structure and ground state.", "The crystal lies 15 meV per atom above another structure of this formula, one from the Materials Project in space group I4/mmm."]}, "run_times": {"this_property": ["r²SCAN single point with independent-particle optics (10 atoms, 7×7×7 k-mesh, 165 bands, k·p interpolation between the k-points): 1.8 min on 16 vCPUs (Intel Xeon)."]}}